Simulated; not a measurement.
{"step": "SiI3CH2CHCH2* → SiI2CH2CHCH2* + I*", "face": "δ-Ni₂Si(100)", "about": "Part of a network of reactions for the thermal atomic layer deposition of Ni2Si on itself. The slab was cut from the crystal at rev-vdW-DF2's lattice (a = 5.016, b = 3.715, c = 7.040 Å), and is 6.9 Å thick, with its lowest 44% of atoms held and Ni outermost. In rev-vdW-DF2 it had the lowest surface energy, by only 1 to 3%, of 57 endings of 9 low-index faces that aren't polar, each in its smallest cell, at chemical potentials midway between those of the film's equilibria with its two neighbouring solids. In rev-vdW-DF2's tests of this slab with Cl, CO and an adatom, a finer k-mesh than the energies' moved an energy of adsorption by up to 0.007 eV (0.5%), a wider cell (where the site was the same) by 0.009 eV (0.7%), and more held layers by 0.07 eV (5.0%), where the percentages are of those energies' mean size. The film is taken to be this form of the crystal, though it may grow in another, or be amorphous.", "method": "Plane-wave PAW DFT in our DFT code. rev-vdW-DF2 made the structures and vibrations, from starts that learned potentials proposed, and r²SCAN+rVV10, optB88-vdW and RPBE are single points on those structures. optB88-vdW is close kin to rev-vdW-DF2, so their agreement shows little, and RPBE has no dispersion, so it binds large fragments too weakly. A star marks what is adsorbed. Each fragment is alone in its cell on a clean face, where a film that grows is crowded and rough. Energies are electronic, with no zero-point energy unless they say so. The slab is Ni48Si24, with its lowest 32 atoms held, in a cell of 1.05 nm² by 25 Å, with a dipole correction. Its k-mesh is 2×2 shifted for structures and 3×3 for energies, which are extrapolated from a Gaussian smearing of 0.2 eV. Each energy had a search for lower electronic states. rev-vdW-DF2's also tested for a magnet, and the other methods have spin only where it found one. Wavenumbers are with the slab held still, so by the reduced mass the stretch of a bond to one of its atoms is too low, by up to about half where that atom is much the lighter. Reactants and products are each at their lowest found, and apart, from runs that aren't among those timed here. For a metal complex that any cycle doses, a whole silane, H2, O2, O3 and N2O, that is only among the forms in which it lands from the gas. Free molecules and solids were relaxed in rev-vdW-DF2 too, in cells and meshes of their own, and each method has one cutoff for them and the slab. Atoms count as bonded within 1.22 times the sum of their covalent radii plus 0.1 Å, and hollows of different stacking aren't told apart.", "search": "The learned potential PET-MAD began 18 scans and 40 guesses with the bonds half made, and refined the lowest, which it also tried at 24 other places. Another learned potential climbed from 32 copies of the lowest tops. DFT tried 4 of the lowest paths, and a lower one may exist. Moves between sites and conformers are taken to be faster than the step. One calculator jumped between all these structures, which is the likely cause of any warning on its trajectory's energy.", "known_errors": ["Against 15 barriers of small molecules on Ru, Rh, Ir and NiAl, derived from measurements (three are those of functionals that match molecular beams, one of them RPBE), the mean absolute error was 0.41 eV (46% of the mean size) in rev-vdW-DF2, 0.50 (55%) in r²SCAN+rVV10, 0.35 (39%) in optB88-vdW and 0.16 (18%) in RPBE. On average rev-vdW-DF2 put the 7 from the gas 0.56 eV (77%) too low, the 5 splittings on the surface 0.29 eV (31%) too low and the 3 recombinations 0.28 eV (22%) too high. In rev-vdW-DF2, 29 differences between them of over 0.2 eV (0.87 on average) were 58% off, and 86% had the right sign. So rev-vdW-DF2 missed our pass mark (0.2 eV and 25%, with differences under 50% off and 85% right in sign). RPBE met it. Trends between faces are barely tested. No measured case had a halogen, a precursor or a large ligand, or was on Mo or a silicide.", "A random 162 steps were searched again on PET-MAD alone, about three times as hard and from another seed. In rev-vdW-DF2 its top was over 0.1 eV lower (about 14% of a typical barrier) in 24, and that much higher in 11. Only 10 of the lower ones were converged saddles that lead to the products, and those were at most 0.5 eV lower.", "As a test of the program alone, VASP made r²SCAN+rVV10 single points on the same structures for 1099 steps of smaller fragments without spin. Its barriers differed from our DFT code's by a mean 0.004 eV (0.6% of their mean size), and by at most 0.03."], "outcome": "The top is a saddle that was converged on DFT's forces, with a negative curvature along its mode. DFT relaxations from its two sides gave the structures before and after it. Those could stop at 0.05 eV/Å, so either may be a shelf and no true minimum.", "top_above_the_reactants_eV": {"rev-vdW-DF2": 0.4, "r²SCAN+rVV10": 0.44, "optB88-vdW": 0.46, "RPBE": 0.51, "range": "0.11 eV, 24% of their mean size (0.06 eV without RPBE)"}, "top_above_the_free_molecule_eV": {"rev-vdW-DF2": -2.05, "r²SCAN+rVV10": -2.26, "optB88-vdW": -1.99, "RPBE": -0.24, "range": "2.02 eV, 124% of their mean size (0.27 eV without RPBE)", "signs": "agree"}, "reaction_energy_eV": {"rev-vdW-DF2": -2.3, "r²SCAN+rVV10": -2.55, "optB88-vdW": -2.09, "RPBE": -1.99, "range": "0.56 eV, 25% of their mean size (0.46 eV without RPBE)", "signs": "agree"}, "rates": {"about": "By transition-state theory, at kT/h over the highest in free energy of the top and the two sides, with no tunnelling, diffusion or count of equivalent paths. Where two fragments meet, a constant is per site, and is to be multiplied by both coverages. The adsorbate's atoms vibrate harmonically on a rigid slab, with imaginary modes and those under 50 cm⁻¹ raised to that, which understates the entropy of what is loosely bound.", "°C": [200, 300, 400], "forward": {"rev-vdW-DF2_zero_point_change_to_the_top_eV": -0.02, "rev-vdW-DF2_prefactor_over_the_top_at_300_°C_per_s": "3.7e+12", "log10_rate_constant_per_s": {"rev-vdW-DF2": [8.5, 9.2, 9.7], "r²SCAN+rVV10": [8.1, 8.9, 9.4], "optB88-vdW": [7.8, 8.7, 9.3], "RPBE": [7.3, 8.3, 8.9], "range": [1.2, 0.9, 0.8], "range_without_RPBE": [0.7, 0.5, 0.4]}}, "backward": {"rev-vdW-DF2_zero_point_change_to_the_top_eV": -0.02, "rev-vdW-DF2_prefactor_over_the_top_at_300_°C_per_s": "4.3e+12", "log10_rate_constant_per_s": {"rev-vdW-DF2": [-15.9, -10.9, -7.4], "r²SCAN+rVV10": [-19.0, -13.5, -9.6], "optB88-vdW": [-14.4, -9.7, -6.4], "RPBE": [-13.8, -9.2, -5.9], "range": [5.2, 4.3, 3.7], "range_without_RPBE": [4.6, 3.8, 3.2]}}, "from_the_gas": {"about": "Of an ideal gas that is trapped at every collision, and then either leaves or takes this step, on 15 sites a nm².", "collisions_per_site_and_s_at_10_Pa": [3800.0, 3500.0, 3200.0], "log10_chance_per_collision": {"rev-vdW-DF2": [0.0, 0.0, 0.0], "r²SCAN+rVV10": [0.0, 0.0, 0.0], "optB88-vdW": [0.0, 0.0, 0.0], "RPBE": [-5.1, -5.4, -5.6], "range": [5.1, 5.4, 5.6], "range_without_RPBE": [0.0, 0.0, 0.0]}}}, "in_rev-vdW-DF2": {"apart": {"SiI3CH2CHCH2*": "C to 1 Ni (×2); I to 1 Ni (×2)", "SiI2CH2CHCH2*": "C to 1 Ni (×2); Si to 3 Ni and 2 Si; I to 1 Ni (×2)", "I*": "I to 2 Ni"}, "along_the_path": {"before": {"eV_against_the_top_on_the_structures_mesh": -0.4, "parting_Si9–I10_Å": 2.52, "bonded": "C to 1 Ni (×2); I to 1 Ni (×2)"}, "top": {"eV_against_the_top_on_the_structures_mesh": 0.0, "parting_Si9–I10_Å": 2.64, "bonded": "C to 1 Ni (×2); I to 1 Ni (×2)"}, "after": {"eV_against_the_top_on_the_structures_mesh": -1.32, "parting_Si9–I10_Å": 3.51, "bonded": "C to 1 Ni (×2); Si to 1 Ni; I to 2 Ni and 1 Si; I to 1 Ni"}}, "at_the_top": {"bonds_to_the_slab_Å": {"C1–Ni(s)": [2.06], "C4–Ni(s)": [2.06], "I10–Ni(s)": [2.53], "I12–Ni(s)": [2.52]}, "own_bonds_Å": {"C1–C4": 1.42, "C4–C6": 1.52, "C6–Si9": 1.9, "Si9–I10": 2.64, "Si9–I11": 2.52, "Si9–I12": 2.58}, "bader_charge_e": -0.16, "bader_charges_e": {"C1": -0.16, "C4": -0.11, "C6": -0.67, "Si9": 1.53, "I10": -0.22, "I11": -0.44, "I12": -0.28}, "work_function_eV": {"clean": 4.95, "with_it": 4.62}, "d_band_centre_of_the_bonded_atoms_when_clean_eV": -1.43, "largest_move_of_a_slab_atom_Å": 0.55, "wavenumbers_cm-1": "63i 27 31 36 39 63 66 89 105 114 137 189 254 281 305 324 378 451 667 683 752 864 899 925 1069 1096 1142 1198 1334 1374 1429 2882 2935 2988 3003 3071", "structure_Å": "C1 0.00 0.00 1.83; H2 -1.02 0.32 2.09; H3 0.28 -0.99 2.19; C4 1.01 1.00 1.76; H5 0.68 2.03 1.88; C6 2.43 0.68 2.21; H7 2.42 0.03 3.10; H8 3.01 0.14 1.43; Si9 3.49 2.16 2.75; I10 2.55 4.56 2.18; I11 3.31 2.25 5.26; I12 5.96 1.46 2.53; Ni(s) 0.47 0.41 -0.14; Ni(s) 3.52 3.63 0.03; Ni(s) 6.27 1.12 0.06"}}, "notes": ["SiI3CH2CHCH2* is taken as it lands from the gas, with no full bond from its Si to the slab. A form with one may be much lower, and may be the one in which it lands on another face."], "run_times": ["a search for a fragment's poses with the learned potential PET-MAD (84 atoms): 902 s on 16 vCPUs (AMD EPYC).", "a search for a step's saddles with the learned potential PET-MAD (84 atoms): 1,110 s on 16 vCPUs (Intel Xeon).", "rev-vdW-DF2 search for a saddle and its ends in our DFT code, with the learned potential PET-MAD choosing the steps, 2 runs (84 atoms): 599 to 772 s each on 16 vCPUs (AMD EPYC).", "rev-vdW-DF2 relaxation of a slab in our DFT code (72 atoms): 23 s on 16 vCPUs (AMD EPYC).", "rev-vdW-DF2 single point on a slab in our DFT code, with a search for lower electronic states, 3 runs (72 to 84 atoms): 17 to 281 s each on 16 vCPUs (AMD EPYC).", "r²SCAN+rVV10 single point on a slab in our DFT code, with a search for lower electronic states, 2 runs (72 to 84 atoms): 100 to 444 s each on 16 vCPUs (AMD EPYC, Intel Xeon).", "optB88-vdW single point on a slab in our DFT code, with a search for lower electronic states, 2 runs (72 to 84 atoms): 37 to 57 s each on 16 vCPUs (AMD EPYC).", "RPBE single point on a slab in our DFT code, with a search for lower electronic states, 2 runs (72 to 84 atoms): 30 to 41 s each on 16 vCPUs (AMD EPYC).", "searches for saddles and their ends with a learned potential, and not DFT (84 atoms): 8 s on one shared H100.", "rev-vdW-DF2 force constants of an adsorbate by finite differences in our DFT code, 2 runs (84 atoms): 1,487 to 1,809 s each on 16 vCPUs (Intel Xeon)."]}